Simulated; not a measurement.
{"formula": "Cs2Ag2PdBr6", "space_group": "C2/m", "property": "relaxed structure and formation energy", "method": {"name": "r²SCAN+rVV10", "program": "dft"}, "notes": ["A learned potential took the relaxation's first steps, and DFT finished it. No distortion of lower symmetry was looked for, except any that an order of spins or orbitals brings, so the crystal may be unstable against one.", "The hull is built from a list of measured and predicted phases of these elements, in the same method. Most of those were relaxed by a learned potential and then loosely by DFT, which in a few left the potential's cell as it was.", "In our tests the cohesive energies of 22 transition metals missed by 0.4 eV per atom on average, and a compound carries its elements' errors in proportion.", "A label such as Br1 counts that element's sites, in the structure's order.", "The formation energy is relative to bcc Cs, fcc Ag, fcc Pd (ferromagnetic in r²SCAN+rVV10, unlike the real metal; the moments lower that metal by about 10 meV per Pd atom) and solid Br₂.", "Our list of phases has no other structure of this formula, so none was compared.", "r²SCAN+rVV10 puts Cu's and Ag's filled d levels too high, so such a compound's gap is typically 1 to 2 eV too narrow, and can close."], "structure": {"cell": {"a": 15.837, "b": 7.481, "c": 5.949, "beta": 97.45}, "sites": [["Cs", "4i", 0.1932, 0, 0.7413], ["Ag", "4i", 0.4736, 0, 0.2444], ["Pd", "2a", 0, 0, 0], ["Br", "4i", 0.315, 0, 0.2838], ["Br", "8j", 0.0816, 0.2279, 0.2305]], "relaxed_in": "r²SCAN+rVV10", "before_relaxation": {"source": "a calculated one from the Alexandria database", "space_group": "C2/m", "cell": {"a": 16.235, "b": 7.633, "c": 6.335, "beta": 98.93}, "sites": [["Cs", "4i", 0.1974, 0, 0.7318], ["Ag", "4i", 0.4715, 0, 0.242], ["Pd", "2a", 0, 0, 0], ["Br", "4i", 0.3148, 0, 0.275], ["Br", "8j", 0.0757, 0.2263, 0.2325]]}}, "values": {"formation_energy_eV_per_atom": -1.026, "energy_above_hull_meV_per_atom": 22, "cohesive_energy_eV_per_atom": 2.96, "band_gap_eV": 1.46, "gap_is_direct": false, "least_direct_gap_eV": 1.63, "density_g_per_cm3": 5.07, "volume_Å3_per_atom": 31.77, "magnetic_order": "none", "dimensions_of_bonding": 3, "is_polar": false, "nearest_neighbours_Å": {"Pd–Br": 2.45, "Ag–Br": 2.55, "Cs–Br": 3.53}, "neighbours": {"Cs": "10 Br at 3.53 to 4.09 Å and 1 Pd at 3.60 Å [2 more Br at 4.70 Å]", "Ag": "5 Br (1 at 2.55, 2 at 2.67 and 2 at 3.50 Å) and 2 Ag at 3.05 and 3.13 Å [2 more Br at 3.92 Å]", "Pd": "4 Br at 2.45 Å [PdBr₄ square]", "Br1": "1 Ag at 2.55 Å and 4 Cs (1 at 3.53, 1 at 3.54 and 2 at 3.74 Å)", "Br2": "1 Pd at 2.45 Å, 2 Ag at 2.67 and 3.50 Å and 3 Cs (1 at 3.72, 1 at 3.98 and 1 at 4.09 Å)"}, "lowest_mixture_of_other_formulas": [{"formula": "Cs4AgPd3Br12", "space_group": "Im-3m", "share_of_atoms": 0.545, "formation_energy_eV_per_atom": -1.134, "structure_is_from": "Alexandria"}, {"formula": "CsAgBr2", "space_group": "Cmcm", "share_of_atoms": 0.291, "formation_energy_eV_per_atom": -1.254, "structure_is_from": "the Materials Project"}, {"formula": "AgBr", "space_group": "Fm-3m", "share_of_atoms": 0.145, "formation_energy_eV_per_atom": -0.436, "structure_is_from": "the Materials Project"}, {"formula": "PdAg", "space_group": "R-3m", "share_of_atoms": 0.018, "formation_energy_eV_per_atom": -0.076, "structure_is_from": "the Materials Project"}], "energy_above_that_mixture_meV_per_atom": 22}, "notes_on_the_results": {"notes": ["Through its 5 Br, Ag shares a face with 1 Ag, and edges with 2 Pd. Through its 4 Br, Pd shares edges with 4 Ag. That count leaves out Cs.", "No moments survive from a start with parallel spins.", "The band gap is indirect, from Γ to a point near k = (0.09, 0.47, −0.49). The least direct gap lies at the zone-boundary point k = (0.5, 0.5, −0.5). Here k is in the reciprocal axes of the conventional cell."], "on_the_method": {"known_error": "On compounds with a large volume per atom in our tests, it missed measured formation enthalpies by 0.06 eV per atom and volumes by 1.7% on average. Its competing phases and elements may have used any of our builds. Put on one zero, their energies agreed within 0.13 meV per atom in nine of ten, but about one magnetic run in fifty ended in another state."}}, "run_times": {"relaxation_and_ground_state": ["The learned potential PET-MAD, first guess at the structure, which DFT may not use (11 atoms): 18 s on 4 vCPUs (AMD EPYC).", "r²SCAN+rVV10 single point (11 atoms, 30 k-points, spin-polarised): 15 s on 4 vCPUs (AMD EPYC).", "r²SCAN+rVV10 single point (11 atoms, 120 k-points): 7 s on 16 vCPUs (Intel Xeon).", "r²SCAN+rVV10 relaxation (11 atoms, 30 k-points, 6 steps): 14 s on 16 vCPUs (Intel Xeon).", "r²SCAN+rVV10 single point with band energies, 3 runs (11 atoms, 30 k-points): from 6 s (bands at 30 k-points) to 9 s (bands at 42 k-points) on 16 vCPUs (Intel Xeon), summing to 22 s.", "Together these used 14 vCPU-minutes."]}}